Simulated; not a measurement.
{"formula": "Co2(TeO3)F2", "space_group": "Pnma", "property": "relaxed structure and formation energy", "method": {"name": "r²SCAN+U (U = 2.3 eV on Co)", "program": "dft", "known_error": "On oxides and halides with a U in our tests, it missed measured formation enthalpies by 0.03 eV per atom and volumes by 1% on average. Its competing phases and elements may have used any of our builds. Put on one zero, their energies agreed within 0.13 meV per atom in nine of ten, but about one magnetic run in fifty ended in another state."}, "notes": ["A learned potential took the relaxation's first steps, and DFT finished it. No distortion of lower symmetry was looked for, except any that an order of spins or orbitals brings, so the crystal may be unstable against one.", "The values with spin–orbit coupling rest on a further run, with no atom moved and the spins started along c. All the others leave it out.", "The hull is built from a list of measured and predicted phases of these elements, in the same method. Most of those were relaxed by a learned potential and then loosely by DFT, which in a few left the potential's cell as it was.", "The energies of the metals with a U, and of O₂, F₂ and Cl₂, each have a shift that is fitted to measured formation enthalpies.", "In our tests on fluorides of Cr and Co, the method favoured the metal's higher valence by about 0.2 eV per metal atom, which bears on the energy above the hull.", "A label such as O1 counts that element's sites, in the structure's order.", "The formation energy is relative to Co's fitted energy, trigonal Te, O₂'s fitted energy and F₂'s fitted energy.", "Our list of phases has no other structure of this formula, so none was compared.", "In our tests on oxides, the gap in r²SCAN with a U missed measured ones by 0.5 eV on average, and was about as often too wide as too narrow.", "r²SCAN+U can choose the wrong magnetic order, or give one to a crystal that really has none."], "caution": "Some of these results are doubtful; see the notes after them.", "structure": {"cell": {"a": 7.444, "b": 10.227, "c": 5.291}, "sites": [["Co", "8d", 0.0866, 0.0666, 0.2422], ["Te", "4c", 0.3013, 0.25, 0.6817], ["O", "4c", 0.1467, 0.25, 0.3935], ["O", "8d", 0.0407, 0.6166, 0.0842], ["F", "8d", 0.1619, 0.5419, 0.5752]], "relaxed_in": "r²SCAN+U (U = 2.3 eV on Co)", "before_relaxation": {"source": "a measured one from the Crystallography Open Database", "space_group": "Pnma", "cell": {"a": 7.381, "b": 10.194, "c": 5.301}, "sites": [["Co", "8d", 0.0854, 0.0668, 0.2443], ["Te", "4c", 0.3011, 0.25, 0.6829], ["O", "4c", 0.1487, 0.25, 0.3931], ["O", "8d", 0.041, 0.617, 0.0861], ["F", "8d", 0.1619, 0.5434, 0.5749]]}}, "values": {"formation_energy_eV_per_atom": -1.69, "energy_above_hull_meV_per_atom": 0, "band_gap_eV": 3.51, "gap_is_direct": false, "least_direct_gap_eV": 3.59, "density_g_per_cm3": 5.47, "volume_Å3_per_atom": 12.59, "magnetic_order": "antiferromagnetic", "kind_of_order_is_decided_in_this_method": true, "net_moment_μB_per_formula_unit": 0.0, "formation_energy_with_spin_orbit_eV_per_atom": -1.683, "band_gap_with_spin_orbit_eV": 3.46, "dimensions_of_bonding": 3, "is_polar": false, "nearest_neighbours_Å": {"Te–O": 1.87, "Co–O": 2.03, "Co–F": 2.09}, "neighbours": {"Co": "3 O (1 at 2.03, 1 at 2.08 and 1 at 2.09 Å) and 3 F (1 at 2.09, 1 at 2.10 and 1 at 2.16 Å) [CoO₃F₃ octahedron, angles 78 to 102°]", "Te": "3 O (2 at 1.87 and 1 at 1.91 Å) [TeO₃ trigonal pyramid]", "O1": "1 Te at 1.91 Å and 2 Co at 2.09 Å", "O2": "1 Te at 1.87 Å and 2 Co at 2.03 and 2.08 Å", "F": "3 Co (1 at 2.09, 1 at 2.10 and 1 at 2.16 Å)"}, "shortest_distances_of_other_pairs_Å": {"Co–Co": 3.18}, "lowest_mixture_of_other_formulas": [{"formula": "Co2Te3O8", "space_group": "C2/c", "share_of_atoms": 0.542, "formation_energy_eV_per_atom": -1.256, "structure_is_from": "the Materials Project"}, {"formula": "CoF2", "space_group": "P4_2/mnm", "share_of_atoms": 0.375, "formation_energy_eV_per_atom": -2.363, "structure_is_from": "the Materials Project"}, {"formula": "CoO", "space_group": "P6_3mc", "share_of_atoms": 0.083, "formation_energy_eV_per_atom": -1.233, "structure_is_from": "the Materials Project"}], "energy_above_that_mixture_meV_per_atom": -21}, "measured": ["Measured at an unlisted temperature: a = 7.381 Å, b = 10.194 Å and c = 5.301 Å (Hu and Johnsson, Dalton Transactions, 2012; COD 7020296). The relaxed volume is 1.0% larger. In the measured cell, the relaxed fractional coordinates put every atom within 0.02 Å of its measured place.", "Measured: volume 12.46 Å³/atom (293 K, diffraction)."], "notes_on_the_results": {"notes": ["Through its 3 O and 3 F, Co shares edges with 2 Co, and corners with 5 Co (Co–F/O–Co 125 to 130°) and 3 Te. Through its 3 O, Te shares corners with 6 Co.", "The CoO in the mixture lies 4 meV per atom below its usual form, which is in space group Fm-3m (COD 1533087).", "The relaxed crystal is itself among the listed phases, and the Materials Project or the COD lists a sample in its space group.", "Occupations of the d shells' natural orbitals, out of 1 for each spin, with U = 2.3 eV on Co: Co, majority 1.00 × 4, 0.99 and minority 1.00, 0.99, 0.11, 0.08, 0.03.", "The electrons with a U may settle in several states, and this is the lowest that a search found in this cell.", "The band gap is indirect, from the zone-boundary point k = (0, 0.5, 0.5) to Γ. The least direct gap lies at the zone-boundary point k = (0, 0.5, 0.5). Here k is in the reciprocal axes of the conventional cell."]}, "run_times": {"relaxation_and_ground_state": ["The learned potential PET-OMat, first guess at the structure, which DFT may not use (32 atoms): 9 s on 4 vCPUs (AMD EPYC).", "r²SCAN+U single point, 43 runs (spin-polarised): from 12 s (32 atoms, 45 k-points, light settings) to 1.7 min (32 atoms, 96 k-points) on 16 vCPUs (AMD EPYC), summing to 22 min.", "r²SCAN+U single point, 3 runs (32 atoms, light settings): from 13 s (45 k-points) to 20 s (12 k-points, spin-polarised) on 4 vCPUs (AMD EPYC), summing to 52 s.", "r²SCAN+U search for the lowest filling of the orbitals, 2 runs (32 atoms, 8 k-points, spin-polarised, light settings): 37 s to 8.7 min each on 4 vCPUs (AMD EPYC).", "r²SCAN+U relaxation (32 atoms, 45 k-points, spin-polarised, 6 steps): 29 s on 16 vCPUs (AMD EPYC).", "r²SCAN+U single point with band energies, 3 runs (32 atoms, spin-polarised): from 22 s (16 k-points, bands at 14 k-points) to 39 s (96 k-points, bands at 63 k-points) on 16 vCPUs (AMD EPYC), summing to 94 s.", "r²SCAN+U+SOC single point with band energies (32 atoms, 16 k-points, bands at 14 k-points): 5.0 min on 16 vCPUs (AMD EPYC).", "Together these used 8.4 vCPU-hours."]}}